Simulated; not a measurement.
{"formula": "HfMoAg", "space_group": "P4/nmm", "property": "plasma frequency and Fermi velocity", "method": {"name": "r²SCAN", "program": "The DFT code and BoltzTraP2 26.3.1", "known_error": "In our tests on 28 metals, its plasma frequencies missed the measured ones by 13% in the median and were mostly too high, most of all in the magnets Fe and FeSn, at 1.7 and 2.6 times the measured."}, "notes": ["BoltzTraP2 interpolated the bands from 192 irreducible k-points. The sums over the Fermi surface are at 300 K, without spin–orbit coupling. The plasma frequency is Drude's, unscreened. All electrons are taken to have one mean free path λ, which isn't calculated. Correlations that make electrons heavier are left out."], "structure": {"origin_choice": 2, "cell": {"a": 3.309, "c": 9.772}, "sites": [["Hf", "2c", 0.25, 0.25, 0.2468], ["Mo", "2c", 0.25, 0.25, 0.9238], ["Ag", "2c", 0.25, 0.25, 0.5795]], "relaxed_in": "r²SCAN", "starting_structure": "a calculated one from the Alexandria database"}, "values": {"plasma_frequency_eV": 4.35, "rms_fermi_velocity_1e5_m_per_s": 5.44, "resistivity_times_mean_free_path_1e-16_ohm_m2": 14.7, "lowest_plasma_frequency_eV": 3.84, "highest_plasma_frequency_eV": 4.59, "resistivity_times_mean_free_path_along_best_axis_1e-16_ohm_m2": 13.7, "resistivity_times_mean_free_path_along_worst_axis_1e-16_ohm_m2": 17.2}, "ground_state": {"method": "r²SCAN", "program": "dft", "energy_above_hull_meV_per_atom": 35, "magnetic_order": "none"}, "notes_on_the_results": {"notes": ["The plasma frequency is 4.59 eV in the ab plane and 3.84 along c, with a root mean square of 4.35. On their own k-mesh, these sums have 0.44 states per eV and atom at the Fermi level.", "The resistivity times λ is 13.7 × 10⁻¹⁶ Ω m² in the ab plane and 17.2 along c, with a harmonic mean of 14.7."]}, "run_times": {"this_property": ["r²SCAN single point with band energies, 3 runs (6 atoms, 392 k-points): from 13 s (bands at 84 k-points) to 28 s (bands at 320 k-points) on 4 vCPUs (AMD EPYC), summing to 59 s.", "BoltzTraP2, band interpolation and Boltzmann transport, 2 runs (6 atoms, 4 bands): 6 s (84 irreducible k-points) and 6 s (192 irreducible k-points) on 4 vCPUs (AMD EPYC).", "Together these used 4.7 vCPU-minutes."]}}